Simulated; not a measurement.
{"subject": "Diffusion of one S adatom on Ag(100)", "series": ["Adatoms on Ag(100), in which the adatom changes", "S adatoms on metals' fcc (100) faces, in which the substrate's metal changes"], "substrate": "The cell has Ag₈₀ and one adatom, in 11.53 × 11.53 Å at 90°, and is 23.7 Å high. It was cut from the fcc crystal (a = 4.077 Å in r²SCAN+rVV10), with close-packed rows along x, and its lowest 32 atoms are held. The clean slab was relaxed in each semilocal method, also from one random shake, which found nothing lower by over 0.02 eV. No other reconstruction was tried, whatever the real face does.", "method": {"r²SCAN+rVV10": "Plane-wave PAW in the DFT code, with a cutoff of 450 eV (the middle of a smooth one), 3 × 3 k-points centred on Γ, Gaussian smearing of 0.15 eV extrapolated to zero, and a dipole correction. Sites and saddles were run without spin, unless a test of each found a lower magnetic state. Each site and saddle is converged to 0.03 eV/Å on DFT's own forces, and each saddle's DFT curvature along its path is negative or nearly zero, unless a doubt says otherwise. Forces had an SCF tolerance of 1e-6 eV an atom, which is looser than the default. Each energy had the default, and the program's search for lower electronic states.", "PBEsol": "Converged in the same way at its own lattice constant (-0.6%), with a cutoff of 420 eV. Its points began at r²SCAN+rVV10's, and it had no search of its own for other sites or paths.", "RPBE": "Converged in the same way at its own lattice constant (+3.3%), with a cutoff of 420 eV. Its points began at r²SCAN+rVV10's, and it had no search of its own for other sites or paths.", "search": "The learned potential PET-MAD-S v1.6.0, corrected to this case's 6 r²SCAN+rVV10 points, proposed the structures. From 4 unlike places it found 1 site and traced 1 path between sites. Exchange with the surface's atoms isn't covered. Every energy here is DFT's, but which sites a saddle joins, and the stability of each point in other directions, rest on that corrected potential.", "left_out": "The energies have no zero-point or thermal part, and no spin–orbit coupling. The cell is neutral, and the surface has no defects but those named."}, "known_errors": ["Against 87 measured barriers on flat faces, mostly of metals, r²SCAN+rVV10's median error is 26% (0.08 eV), more often too high than too low, which misses our mark of 20%. Between cases that share an adatom or a substrate and differ by over 0.1 eV, it has the right order in 169 of 186 pairs, with a mean error of 47% of the mean difference. The measurements have errors too, and those of different laboratories sometimes differ severalfold. On the 67 that all three have, the median errors are 25% in r²SCAN+rVV10, 26% in PBEsol and 19% in RPBE.", "Against 26 measured adsorption energies of metal atoms, nearly all on metals, r²SCAN+rVV10's median error is 26% (0.53 eV; always guessing the measured median gives 15%), and it binds too strongly in 21. That misses our mark of 10%.", "A harder search from other starts, begun on another potential, was made for 24 random cases of this sort. It changed none of 31 barriers by over 0.03 eV, and 2 more had a value in only one of the searches. Rearranged structures are only met by chance, and it met one over 0.1 eV below the usual search's lowest in 1 of those cases. In one its lowest site was 1.6 eV (20%) higher.", "In 15 random cases on flat metals, two more layers with a finer k-mesh and more vacuum changed barriers by a mean of 0.01 eV (2% of their mean size) and at most 0.03 eV, and adsorption energies by a mean of 0.04 eV (1% or less of their mean size) and at most 0.14 eV. In 1 case the larger cell gave no barrier. In one more the two cells' lowest sites were unlike structures, 2.8 eV apart.", "In 11 random cases on flat metals, a wider cell changed barriers by a mean of 0.01 eV (3% of their mean size) and at most 0.07 eV, and adsorption energies by a mean of 0.04 eV (1% of their mean size) and at most 0.11 eV. In one more the two cells' lowest sites were unlike structures, 1.1 eV apart."], "meanings": "An adsorption energy is from the clean slab and the free atom, and is negative where the atom binds. A barrier for hopping is the highest saddle on the lowest route that was found from the adatom's lowest site to a copy of it, less that site's energy. A structure counts as rearranged, and not as a site, if an atom of the slab has left its place, or if the adatom lies over 2 Å below where it would touch the slab from above (by covalent radii).", "energies_eV": {"barrier for hopping, in the easiest direction": {"r²SCAN+rVV10": 0.831, "PBEsol": 0.85, "RPBE": 0.708}, "adsorption energy": {"r²SCAN+rVV10": -4.305, "PBEsol": -4.498, "RPBE": -3.599}}, "agreement_between_methods": ["The barrier for hopping spans 0.142 eV among these 3 methods, or 18% of their mean size.", "The adsorption energy spans 0.899 eV among these 3 methods, or 22% of their mean size.", "They agree on the sign of each energy that more than one of them gives."], "rates_per_second": {"about": "At 25, 100, 250 and 400 °C, for crossing one copy of that saddle from the site that its barrier counts from, by transition-state theory with no tunnelling or recrossing. Every method takes r²SCAN+rVV10's prefactors, which treat the adatom alone, on a held slab, as a quantum harmonic oscillator. The prefactors haven't been checked against measurements, and an error of 0.1 eV in a barrier changes a rate 49-fold at 25 °C and 5.6-fold at 400 °C.", "hopping, in the easiest direction": {"prefactor": "3.7e12, 3.7e12, 3.7e12, 3.7e12 (from vibrations of 5.7, 5.7 and 6.7 THz at the site, and 6.9 and 8.3 THz across the saddle)", "r²SCAN+rVV10": "3.3e-2, 2.2e1, 3.7e4, 2.2e6", "PBEsol": "1.6e-2, 1.2e1, 2.4e4, 1.6e6", "RPBE": "4.0e0, 1.0e3, 5.6e5, 1.9e7", "fastest_over_slowest": "2.5e2, 83, 23, 12"}}, "routes_in_r²SCAN+rVV10": {"barrier for hopping, in the easiest direction": "Routes of this height span the whole plane. On the corrected potential one of them has 1 move, of 2.9 Å, and advances by (2.9, 0.0) Å."}, "sites_and_saddles_in_r²SCAN+rVV10": {"lowest site": {"place": "a fourfold hollow", "nearest_neighbours_A": "2 Ag at 2.51, 2 Ag at 2.52", "height_over_the_clean_slab's_outermost_atom_A": 1.43, "most_displaced_atom_of_the_slab": "Ag, by 0.11 Å", "adatom's_Bader_charge_e": -0.67, "adatom's_Hirshfeld_moment_muB": 0.0, "change_in_the_work_function_eV": 0.28, "atoms_around_the_adatom_A": "S 0.00 0.00 0.00; Ag 1.50 -1.50 -1.36; Ag -1.50 -1.50 -1.36; Ag -1.50 1.50 -1.36; Ag 1.50 1.50 -1.36; Ag 0.00 0.00 -3.44"}, "saddle of the hop": {"energy_over_the_lowest_site_eV": 0.831, "place": "a bridge", "nearest_neighbours_A": "2 Ag at 2.36", "height_over_the_clean_slab's_outermost_atom_A": 1.76, "most_displaced_atom_of_the_slab": "Ag, by 0.16 Å", "adatom's_Bader_charge_e": -0.63, "adatom's_Hirshfeld_moment_muB": 0.0, "change_in_the_work_function_eV": 0.44, "adatom's_rough_share_of_the_motion_along_the_path": 0.94, "atoms_around_the_adatom_A": "S 0.00 0.00 0.00; Ag -1.60 0.00 -1.73; Ag 1.60 0.00 -1.73; Ag -1.45 -2.89 -1.73; Ag 1.45 -2.89 -1.73; Ag -1.45 2.89 -1.73; Ag 1.45 2.89 -1.73; Ag 0.00 -1.43 -3.75; Ag 0.00 1.43 -3.75"}}, "clean_surface": {"work_function_eV": {"r²SCAN+rVV10": 4.29, "PBEsol": 4.39, "RPBE": 4.06}, "top_layer's_d_band_centre_from_the_Fermi_level_eV": {"r²SCAN+rVV10": {"Ag": -4.38}}}, "free_atom": {"moment_muB": {"r²SCAN+rVV10": 2.0, "PBEsol": 2.0, "RPBE": 2.0}}, "run_times": ["r²SCAN+rVV10 relaxation of a bulk metal in the DFT code (1 atoms): 8 s on 8 vCPUs (AMD EPYC).", "r²SCAN+rVV10 relaxation of a clean slab (80 atoms): 456 s on 16 vCPUs (AMD EPYC).", "search for sites and paths on the learned potential PET-MAD-S v1.6.0 (81 atoms): 51 s on 8 vCPUs (AMD EPYC).", "r²SCAN+rVV10 single points that steer the search in the DFT code (81 atoms): 19 s on one H100.", "search for sites and paths on the learned potential PET-MAD-S v1.6.0, corrected to the DFT points so far, 2 runs (81 atoms): 109 to 135 s each on 8 vCPUs (Intel Xeon).", "r²SCAN+rVV10 points that settle a minimum, and its search for lower states, in the DFT code (81 atoms): 47 s on one H100.", "r²SCAN+rVV10 points that settle a saddle, and its search for lower states, in the DFT code (81 atoms): 55 s on one H100.", "r²SCAN+rVV10 single point of a clean slab, with the search for lower states, in the DFT code (80 atoms): 440 s on 16 vCPUs (AMD EPYC).", "r²SCAN+rVV10 states of a free atom in the DFT code (1 atoms): 236 s on 8 vCPUs (AMD EPYC).", "r²SCAN+rVV10 single points for the adatom's vibrations in the DFT code, 2 runs (81 atoms): 25 to 36 s each on one H100.", "PBEsol relaxation of a bulk metal in the DFT code (1 atoms): 8 s on 8 vCPUs (AMD EPYC).", "PBEsol relaxation of a clean slab, 2 runs (80 atoms): 26 to 237 s each on 16 vCPUs (AMD EPYC).", "PBEsol single point of a clean slab, with the search for lower states, in the DFT code (80 atoms): 247 s on 16 vCPUs (AMD EPYC).", "PBEsol states of a free atom in the DFT code (1 atoms): 37 s on 8 vCPUs (AMD EPYC).", "PBEsol points that settle a minimum, and its search for lower states, in the DFT code (81 atoms): 29 s on one H100.", "PBEsol points that settle a saddle, and its search for lower states, in the DFT code (81 atoms): 38 s on one H100.", "RPBE relaxation of a bulk metal in the DFT code (1 atoms): 8 s on 8 vCPUs (AMD EPYC).", "RPBE relaxation of a clean slab, 2 runs (80 atoms): 24 to 261 s each on 16 vCPUs (AMD EPYC).", "RPBE single point of a clean slab, with the search for lower states, in the DFT code (80 atoms): 280 s on 16 vCPUs (AMD EPYC).", "RPBE states of a free atom in the DFT code (1 atoms): 31 s on 8 vCPUs (AMD EPYC).", "RPBE points that settle a minimum, and its search for lower states, in the DFT code (81 atoms): 35 s on one H100.", "RPBE points that settle a saddle, and its search for lower states, in the DFT code (81 atoms): 35 s on one H100."]}